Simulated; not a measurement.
{"property": "XPS core-level shifts at a defect", "host": "Hf₀.₅Zr₀.₅O₂ in hafnia's polar orthorhombic form, with Hf and Zr in alternate (001) planes", "formula": "HfZrO4", "space_group": "Pc", "defect": "an interstitial O next to an interstitial O", "symbol": "O_i–O_i(0)", "charge": 0, "series": ["Core-level shifts of the host's atoms around native defects in Hf₀.₅Zr₀.₅O₂ in hafnia's polar orthorhombic form, with Hf and Zr in alternate (001) planes"], "method": "Every value is calculated by DFT, and not measured, in the plane-wave PAW program VASP 6.6.1. The cell has 144 sites, on a lattice from r²SCAN in our DFT code, with one mean-value k-point, a cutoff of 410 eV and the PAW files Hf_sv_GW, O and Zr_sv. The start is the lowest state of this charge in an earlier search of many sites, shapes and spins, in r²SCAN and HSE06. Its relaxation is in the meta-GGA r²SCAN, as a closed shell. That state's bonds, charges and core levels are used to choose at most three atoms, within 5.5 Å of the defect. On that structure, r²SCAN, the screened hybrid HSE06 and the GGA PBEsol give each one's binding energy as the difference of two total energies (ΔSCF), without and with a whole core hole. Its electron leaves the cell, the valence electrons relax, and the atoms and the other core electrons are held. The hole has no spin, and there is no spin–orbit coupling. Such an energy holds a constant of the PAW file, so only its shift is given, from a reference in the same supercell. Our own code aligns each cell with the perfect one by its far atoms' core levels, and takes out the potential of a charged defect's images, as Kumagai and Oba's point charges (Phys. Rev. B 89, 195205) in the crystal's calculated static permittivity. Bader charges are from critic2, with the smooth valence density summed in the whole density's basins, so they can differ from all-electron ones. The warm-ups start from neutral atoms' density, which in a charged cell draws a harmless warning from VASP's mixer (BRMIX).", "definitions": "A positive shift is to a higher binding energy. It's that between two peaks of one sample, with one Fermi level, in the limit of few defects. A defect that moves the Fermi level also moves all the peaks together, which isn't counted. A charged defect's own potential is counted, with no screening by free carriers or by a nearby defect of the other sign. The initial-state part is from the Kohn–Sham core level in the ground state, and the screening part is the rest, which is negative where the electrons screen the hole better than at the reference. The final state is the one that an SCF with a closed shell reached, and there are no satellites, widths or intensities. Few atoms lie beside a dilute defect, so a shift doesn't show that its peak could be seen. A small v is a vacancy.", "lab_check": "This method missed its lab check, whose mark was a mean miss of 25%. On 36 shifts of a host's atom with one or two known bonds changed, r²SCAN's mean miss was 0.63 eV, or 56% of the measured shifts' mean size (59% in HSE06 and 52% in PBEsol). Of the 34 that were measured at 0.3 eV or more, it gave 33 the right sign and 1 almost no shift, but it gave the smaller shift of Si–H in silicon the wrong sign. All are lines of O, C, Si, Ge or As, so no metal's line was checked, and none was measured at a lone defect in a bulk crystal. They are of the same bond at a surface, at an interface or in a film, where its strain, screening and charge differ. Our shift was too large in 13 of the 14 where our defect was charged (mostly O–H), and too small in 15 of the 22 where it was neutral. On 6 shifts between two forms of a guest, mostly in heavily doped or implanted samples, r²SCAN's mean miss was 2.55 eV (89%), with every sign right. Most of that miss is from two shifts in SiO₂ between forms of opposite charge, which it made about 2.5 times too large.", "known_error": "In our tests in r²SCAN, a cell about twice as large moved 35 shifts at 16 charged defects by a mean 0.02 eV (1.5% of their mean size) and at most 0.08, and 12 shifts at 6 neutral ones by a mean 0.04 eV (6%) and at most 0.15, at a deep defect in silicon. A cutoff of 600 eV with harder PAW files for the light elements moved 20 shifts by a mean 0.01 eV (0.7%). Like atoms' core levels in the perfect cells differ by up to 0.04 eV, and mostly by under 0.01, so a shift of under 0.1 eV means little. Searching 61 defects again, with three times the random moves, found a lower state at 7 of their 183 stable charges (4%).", "notes": ["In our tests on a few gas molecules, this PAW file for Hf, with its frozen core, made Hf 4f shifts from the HfO₂ molecule's line about 0.3 eV (19%) larger than all-electron ΔSCF's in PySCF."], "lines": [{"line": "O 1s", "atom": "O2", "which": "part of the defect itself, on no site of O's own or sharing one", "neighbours_in_r²SCAN": "1 O at 1.46 Å, 2 Zr at 2.10 to 2.14 Å and 1 Hf at 2.66 Å", "Bader_charge_in_r²SCAN_e": -0.71, "against": "the mean line of O's sites in the perfect crystal", "shift_eV": {"r²SCAN": 2.29, "HSE06": 2.43, "PBEsol": 2.19}, "agreement_between_methods": "The three methods agree on the sign. They span 0.24 eV, or 10% of their mean size.", "parts_in_r²SCAN_eV": {"initial_state": 2.24, "screening": 0.05}, "alignment_and_images_included_in_r²SCAN_eV": 0.1, "reference_sites_in_r²SCAN": [{"share": 0.25, "neighbours": "2 Hf at 2.12 to 2.24 Å and 2 Zr at 2.15 to 2.26 Å", "Bader_charge_e": -1.34, "shift_from_the_mean_eV": 0.21}, {"share": 0.25, "neighbours": "2 Hf at 2.13 to 2.25 Å and 2 Zr at 2.13 to 2.26 Å", "Bader_charge_e": -1.34, "shift_from_the_mean_eV": 0.23}, {"share": 0.25, "neighbours": "2 Hf at 2.04 to 2.13 Å and 1 Zr at 2.17 Å", "Bader_charge_e": -1.32, "shift_from_the_mean_eV": -0.22}, {"share": 0.25, "neighbours": "2 Zr at 2.04 to 2.16 Å and 1 Hf at 2.13 Å", "Bader_charge_e": -1.32, "shift_from_the_mean_eV": -0.22}]}, {"line": "Zr 3d", "atom": "Zr6", "which": "the Zr whose bonds the defect changes most, or one of several such, which is on or near a site of its own, 2.1 Å from the nearest part of the defect", "neighbours_in_r²SCAN": "8 O at 2.03 to 2.31 Å", "Bader_charge_in_r²SCAN_e": 2.65, "against": "the line of Zr in the perfect crystal", "shift_eV": {"r²SCAN": -0.13, "HSE06": -0.12, "PBEsol": -0.14}, "agreement_between_methods": "The three methods agree on the sign. They span 0.02 eV, or 15% of their mean size.", "parts_in_r²SCAN_eV": {"initial_state": -0.13, "screening": 0.0}, "alignment_and_images_included_in_r²SCAN_eV": 0.1, "reference_sites_in_r²SCAN": [{"neighbours": "7 O at 2.04 to 2.26 Å", "Bader_charge_e": 2.67}]}, {"line": "Hf 4f", "atom": "Hf11", "which": "the Hf whose bonds the defect changes most, or one of several such, which is on or near a site of its own, 2.7 Å from the nearest part of the defect", "neighbours_in_r²SCAN": "8 O at 2.04 to 2.66 Å", "Bader_charge_in_r²SCAN_e": 2.66, "against": "the line of Hf in the perfect crystal", "shift_eV": {"r²SCAN": 0.04, "HSE06": 0.04, "PBEsol": 0.04}, "agreement_between_methods": "The three methods agree that it's within 0.1 eV of zero. They span 0.00 eV.", "parts_in_r²SCAN_eV": {"initial_state": 0.07, "screening": -0.03}, "alignment_and_images_included_in_r²SCAN_eV": 0.1, "reference_sites_in_r²SCAN": [{"neighbours": "7 O at 2.04 to 2.25 Å", "Bader_charge_e": 2.66}]}], "structure_in_r²SCAN": {"shape": "One O lies 0.79 Å from a 3-fold site of O, with 1 O at 1.46 Å, 2 Zr at 2.09 to 2.13 Å and 1 Hf at 2.70 Å. One O lies 0.82 Å from a 3-fold site of O, with 1 O at 1.46 Å, 2 Zr at 2.10 to 2.14 Å and 1 Hf at 2.66 Å. Those two atoms are 2.76 Å apart. Of the host's other atoms, these have drawn apart: Zr–O from 2.16 to 2.93 Å and Zr–O from 2.16 to 2.97 Å. The site of O that holds O and O is of kind 4 of 4, which has 2 Zr at 2.04 to 2.16 Å and 1 Hf at 2.13 Å in the perfect crystal. The site of O that holds O and O is of kind 4 of 4, which has 2 Zr at 2.04 to 2.16 Å and 1 Hf at 2.13 Å in the perfect crystal.", "largest_force_eV_per_Å": 0.03, "triplet_above_the_closed_shell_at_this_structure_and_k_point_eV": 3.62, "nearest_and_most_shifted_atoms": {"columns": "atom, x, y and z (Å from the defect's middle), Bader charge (e), and initial-state shift (eV; Hf 4f, O 1s and Zr 3d) from its own site in the perfect crystal, or for one of the defect's own atoms from its reference", "rows": ["O1 -1.314 0.427 -0.015 -0.72 +2.21", "O2 1.314 -0.427 0.015 -0.71 +2.24", "O3 -1.585 -0.011 -1.380 -0.68 +2.05", "O4 1.031 0.017 -1.350 -0.69 +2.24", "Zr5 -2.249 -1.445 0.022 +2.66 -0.01", "Zr6 0.519 1.516 0.063 +2.65 -0.13", "Zr7 3.211 -1.414 -0.015 +2.65 -0.07", "O8 2.640 -0.457 1.985 -1.30 -0.08", "O9 -0.012 0.479 2.052 -1.29 -0.14", "O10 -2.745 -0.435 1.921 -1.31 -0.02", "Hf11 0.803 -1.349 2.459 +2.66 +0.07", "O12 2.050 -2.563 -1.395 -1.34 +0.04", "O13 -0.637 2.596 -1.408 -1.35 +0.14", "O14 1.885 -2.780 1.187 -1.34 -0.06", "Hf15 -1.848 1.322 2.471 +2.66 +0.06", "O16 -0.747 2.795 1.209 -1.34 +0.15", "O17 1.920 2.352 1.273 -1.33 +0.27", "O18 -3.437 -2.759 1.223 -1.34 +0.24", "O19 -0.839 -2.386 -3.923 -1.34 +0.17", "O20 -3.437 2.358 -3.938 -1.34 +0.18"]}, "primitive_cell_Å": ["0.0000 5.0511 0.0000", "-0.0077 0.0000 5.0781", "5.2654 0.0000 -0.0080"], "supercell_matrix": [[-2, 1, -1], [1, -2, -1], [-1, -2, 1]], "nearest_image_Å": 12.5}, "run_times": ["r²SCAN relaxation in VASP, with core levels and a triplet's single point (146 atoms): 941 s on 16 vCPUs (Intel Xeon).", "r²SCAN relaxation of the perfect cell in VASP, with core levels (144 atoms): 748 s on 16 vCPUs (AMD EPYC).", "r²SCAN single point in VASP, and its Bader charges in critic2, 2 runs (144 to 146 atoms): 223 to 243 s each on 16 vCPUs (AMD EPYC).", "r²SCAN single points without a core hole and with each, in VASP, from a semilocal warm-up, 4 runs (144 to 146 atoms): 438 to 1,085 s each on 16 vCPUs (AMD EPYC, Intel Xeon).", "HSE06 single point without a core hole, in VASP, from a semilocal warm-up, 2 runs (144 to 146 atoms): 1,276 to 1,385 s each on 16 vCPUs (AMD EPYC).", "HSE06 single point with a core hole, in VASP, from a semilocal warm-up, 9 runs (144 to 146 atoms): 953 to 1,782 s each on 16 vCPUs (AMD EPYC, Intel Xeon).", "PBEsol single points without a core hole and with each, in VASP, from a semilocal warm-up, 4 runs (144 to 146 atoms): 208 to 635 s each on 16 vCPUs (AMD EPYC).", "PBEsol single point without a core hole, in VASP, from a semilocal warm-up (144 atoms): 122 s on 16 vCPUs (AMD EPYC)."]}